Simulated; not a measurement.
{"material": "amorphous SiO₂/largely crystalline HfO₂ with an oxide layer of 75% La and 25% Nb", "family": "dipole layers between amorphous silica and largely crystalline hafnia", "design": {"dopant": "Nb", "codopant": "La", "share": 75}, "added_cations_1e14_per_cm2": {"La": 5.44, "Nb": 1.81}, "method": "Learned potentials made this structure. NEP89 quenched the two films, and PET-MAD relaxed them, and then, with every mass set to 25 u, melted the middle of the stack at 5000 K, held it at 3200 K for 4.5 ps, cooled it to 1400 K in 9 ps and then to 100 K, and relaxed it. r²SCAN at 500 eV (PAW, Γ point, dipole correction) then relaxed it for up to 12 steps, towards 0.12 eV/Å. Atoms tagged 0 stayed where the potentials put them, and those tagged 2 moved as one body. The undoped stacks' and crystalline oxides' values were calculated beforehand in the DFT code, with the same PAW files. A threshold shift is the vacuum step of a blank, which is the same stack with a layer of HfO₂, less this stack's.", "check_against_measurements": "This method missed its check: for six elements, differences between mean shifts were 0.32 V off, where 0.25 was allowed and predicting no change gives 0.44. That supports a large change's direction, and not its size. The other quantities are unchecked. No measured shift was compared for Nb.", "limits": "There is no silicon channel, gate metal or fixed charge, and the layer was put at the interface by hand. The potentials have no explicit long-range electrostatics. PET-MAD's energies favour large dipoles more than r²SCAN's do, so it probably exaggerates differences between layers. The slab's free faces can set its gap. The melt's height is fixed by an assumed volume for each oxide, which the added thickness mostly repeats.", "note": "This is one small glass. Its step scatters from glass to glass by 0.6 to 1.2 V, depending on the layer, so only the mean of many is a prediction. A state's shares are as the DFT code divides it among the atoms, and another division would give other shares.", "zero_of_the_shifts": "The blank only adds HfO₂ to HfO₂, which should shift nothing, yet its vacuum step lies 0.26 ± 0.05 V from that of the stack with no layer, for an unknown cause. So the zero of these shifts is unsure by about that much, and those from the blank were mostly more negative than the measured ones.", "threshold_shift_of_all_cells_V": {"mean": -0.548, "standard_error": 0.065, "cells": 128, "mean_from_the_stack_with_no_layer": -0.283}, "r2SCAN": {"vacuum_step_hafnia_less_silica_eV": -1.427, "slab_gap_eV": 3.841, "highest_filled_state_shares": {"Si": 0.0, "O": 0.91, "Hf": 0.03, "La": 0.05, "Nb": 0.0}, "lowest_empty_state_shares": {"Si": 0.0, "O": 0.3, "Hf": 0.04, "La": 0.04, "Nb": 0.61}, "threshold_shift_V": -0.2, "largest_force_left_eV_per_angstrom": 0.086, "dopants": {"La": {"effective_coordination_number": 5.25, "oxygen_bond_angstrom": 2.424, "share_of_its_oxygens_on_Si": 0.25, "share_of_its_oxygens_on_Hf": 0.71}, "Nb": {"effective_coordination_number": 4.69, "oxygen_bond_angstrom": 1.924, "share_of_its_oxygens_on_Si": 0.0, "share_of_its_oxygens_on_Hf": 0.8}}, "Si_O_Si_bridges": 44, "oxygens_on_one_Si": 8, "O_O_bonds": 0}, "structure_from_the_learned_potentials": {"cell_angstrom": [10.5, 10.5, 30.0], "elements": "Si Si O O Si O O Si O Si Si Si O O O O Si Si O O O O Si O O O O O Si O Si O O O O O Si O Si O Si O O O O O O O O O Si O Si Si Si Si O Si O O O O O Si Si O O O O O O Si O O O O O O Hf O O O O O Hf O O Hf O Hf O O Hf O O O Hf Hf O Hf Hf O O Hf O O O O Hf Hf O Hf Hf Hf O O O O Hf O O O O O O O Hf O Hf Hf O O Hf O O O O Hf Hf Hf O Hf O O O La O O La O La O La O O Nb O La O O O O O La O Nb", "tags": "1001111011100101110100101010010110101001110001111110100011100001001110101122122121122222211111211212222112122221212111122211111121222121212111221111111111111111111111", "positions_angstrom": [[7.92, 5.405, 13.844], [10.06, 7.42, 6.535], [2.42, 7.739, 7.673], [3.619, 8.266, 10.085], [7.778, 2.269, 14.652], [0.596, 3.431, 9.661], [6.31, 5.753, 10.302], [6.4, 3.985, 7.081], [4.037, 3.806, 10.292], [3.337, 2.57, 11.2], [8.37, 2.451, 11.615], [7.18, 6.887, 6.228], [9.618, 8.591, 7.586], [4.468, 2.132, 12.214], [2.889, 2.609, 8.597], [0.699, 9.911, 10.541], [0.665, 3.667, 11.255], [7.536, 4.79, 9.822], [6.654, 5.325, 6.138], [0.549, 5.251, 11.436], [2.307, 5.9, 5.877], [6.117, 7.909, 5.498], [6.129, 6.461, 11.74], [0.992, 3.598, 7.071], [4.622, 6.85, 12.008], [8.722, 7.001, 5.669], [9.981, 7.673, 11.029], [6.251, 1.048, 8.645], [8.091, 9.01, 7.951], [6.467, 5.587, 13.118], [3.432, 8.661, 8.523], [2.61, 1.191, 10.606], [1.355, 4.217, 17.044], [0.709, 1.144, 8.518], [7.529, 3.695, 11.018], [4.889, 4.062, 7.65], [9.724, 6.131, 11.291], [2.571, 5.163, 8.352], [4.986, 8.916, 6.123], [2.104, 7.221, 12.079], [1.697, 0.301, 9.579], [7.722, 1.95, 13.025], [0.806, 8.001, 5.63], [0.138, 6.085, 7.295], [6.625, 2.439, 6.5], [6.288, 10.344, 11.211], [8.233, 1.403, 10.398], [8.989, 5.766, 12.706], [9.912, 2.848, 11.907], [8.898, 5.624, 9.992], [3.475, 7.951, 11.675], [2.778, 10.134, 8.516], [10.247, 9.141, 11.653], [1.266, 2.675, 8.406], [3.678, 4.028, 8.717], [6.469, 0.862, 7.02], [7.049, 7.795, 11.814], [7.217, 9.373, 12.203], [8.171, 3.944, 14.624], [7.447, 4.266, 8.28], [7.717, 10.283, 6.964], [4.834, 8.659, 7.729], [3.55, 8.438, 5.436], [7.092, 0.389, 9.893], [1.484, 5.181, 7.126], [7.299, 7.582, 7.714], [2.05, 3.25, 11.944], [7.846, 9.529, 9.426], [1.656, 9.539, 15.221], [5.354, 0.035, 6.095], [6.651, 9.594, 13.692], [2.321, 7.546, 6.058], [2.721, 8.017, 17.403], [3.432, 7.153, 15.03], [3.667, 4.435, 24.513], [6.112, 7.929, 24.56], [4.353, 10.179, 16.228], [6.432, 6.177, 22.748], [7.549, 0.929, 23.028], [2.906, 5.906, 18.781], [3.711, 6.174, 22.552], [0.391, 9.415, 20.21], [2.892, 7.914, 20.726], [8.966, 9.677, 22.552], [7.55, 4.428, 23.034], [8.92, 7.929, 24.509], [3.666, 0.93, 24.504], [2.301, 7.926, 23.03], [6.108, 0.925, 24.553], [1.211, 4.743, 19.226], [2.8, 9.874, 18.931], [9.856, 1.285, 19.62], [1.415, 8.006, 19.11], [1.895, 1.134, 17.242], [8.914, 0.931, 24.505], [5.668, 6.654, 19.665], [1.817, 7.893, 13.91], [10.214, 6.177, 24.137], [7.031, 9.048, 16.555], [2.301, 4.428, 23.034], [4.966, 9.675, 24.132], [6.431, 2.679, 22.746], [1.186, 9.678, 22.75], [4.01, 6.06, 20.475], [1.956, 2.761, 19.159], [6.111, 4.424, 24.564], [8.878, 1.403, 15.482], [8.96, 2.682, 22.552], [4.963, 6.176, 24.14], [2.298, 0.929, 23.033], [3.71, 2.685, 22.554], [8.899, 6.084, 20.337], [7.552, 7.927, 23.034], [3.67, 2.654, 20.349], [1.182, 6.176, 22.743], [7.299, 2.703, 18.562], [0.664, 6.51, 17.802], [8.04, 7.952, 20.732], [8.449, 2.705, 20.146], [8.918, 4.435, 24.51], [3.714, 9.675, 22.548], [1.181, 2.678, 22.743], [2.43, 0.889, 20.913], [0.36, 6.496, 20.216], [2.409, 4.508, 20.934], [8.243, 6.36, 18.414], [1.202, 0.725, 19.193], [5.832, 6.744, 17.064], [10.213, 9.676, 24.139], [2.476, 6.178, 16.536], [0.862, 7.925, 24.56], [0.857, 0.929, 24.562], [4.963, 2.678, 24.139], [4.881, 4.213, 20.169], [0.861, 4.425, 24.56], [7.746, 4.489, 20.919], [3.67, 7.928, 24.502], [4.084, 9.852, 20.445], [10.212, 2.678, 24.137], [6.817, 7.93, 18.388], [4.944, 1.127, 20.228], [8.943, 9.859, 20.382], [6.437, 9.676, 22.74], [8.96, 6.179, 22.552], [5.526, 9.306, 19.171], [9.296, 9.801, 16.215], [0.91, 6.488, 15.163], [8.287, 9.587, 18.54], [4.739, 0.745, 13.838], [0.327, 9.03, 13.142], [9.657, 5.42, 16.528], [0.584, 9.54, 17.747], [6.096, 0.754, 17.788], [3.576, 9.094, 12.851], [4.35, 2.504, 18.035], [2.592, 9.839, 16.745], [8.766, 9.785, 11.959], [5.819, 4.643, 18.051], [3.231, 2.219, 15.225], [7.714, 0.914, 20.927], [9.78, 4.201, 19.373], [6.34, 1.972, 15.332], [3.859, 4.637, 16.525], [5.735, 7.736, 15.041], [8.047, 6.449, 15.072], [2.914, 2.928, 16.814]]}, "structure_after_r2SCAN": {"cell_angstrom": [10.5, 10.5, 30.0], "elements": "Si Si O O Si O O Si O Si Si Si O O O O Si Si O O O O Si O O O O O Si O Si O O O O O Si O Si O Si O O O O O O O O O Si O Si Si Si Si O Si O O O O O Si Si O O O O O O Si O O O O O O Hf O O O O O Hf O O Hf O Hf O O Hf O O O Hf Hf O Hf Hf O O Hf O O O O Hf Hf O Hf Hf Hf O O O O Hf O O O O O O O Hf O Hf Hf O O Hf O O O O Hf Hf Hf O Hf O O O La O O La O La O La O O Nb O La O O O O O La O Nb", "tags": "1001111011100101110100101010010110101001110001111110100011100001001110101122122121122222211111211212222112122221212111122211111121222121212111221111111111111111111111", "positions_angstrom": [[8.03, 5.486, 13.761], [10.06, 7.42, 6.535], [2.42, 7.739, 7.673], [3.704, 8.229, 10.032], [7.925, 2.427, 14.551], [0.61, 3.449, 9.651], [6.437, 5.888, 10.272], [6.4, 3.985, 7.081], [4.054, 3.852, 10.276], [3.371, 2.611, 11.187], [8.428, 2.535, 11.55], [7.18, 6.887, 6.228], [9.618, 8.591, 7.586], [4.535, 2.202, 12.163], [2.889, 2.609, 8.597], [0.743, 9.988, 10.591], [0.717, 3.734, 11.234], [7.624, 4.886, 9.778], [6.654, 5.325, 6.138], [0.657, 5.332, 11.36], [2.307, 5.9, 5.877], [6.117, 7.909, 5.498], [6.162, 6.511, 11.732], [0.992, 3.598, 7.071], [4.617, 6.764, 11.93], [8.722, 7.001, 5.669], [10.064, 7.773, 11.072], [6.251, 1.048, 8.645], [8.091, 9.01, 7.951], [6.552, 5.63, 13.081], [3.432, 8.661, 8.523], [2.647, 1.229, 10.595], [1.667, 4.684, 16.879], [0.709, 1.144, 8.518], [7.611, 3.793, 10.967], [4.889, 4.062, 7.65], [9.833, 6.214, 11.217], [2.571, 5.163, 8.352], [4.986, 8.916, 6.123], [2.144, 7.456, 12.076], [1.723, 0.334, 9.585], [7.766, 2.043, 12.95], [0.806, 8.001, 5.63], [0.138, 6.085, 7.295], [6.625, 2.439, 6.5], [6.331, 10.436, 11.188], [8.289, 1.471, 10.34], [9.061, 5.856, 12.603], [9.955, 2.944, 11.894], [9.005, 5.712, 9.908], [3.591, 7.976, 11.615], [2.778, 10.134, 8.516], [10.297, 9.24, 11.709], [1.266, 2.675, 8.406], [3.678, 4.028, 8.717], [6.469, 0.862, 7.02], [6.975, 7.909, 11.944], [7.24, 9.503, 12.2], [8.327, 4.059, 14.512], [7.447, 4.266, 8.28], [7.717, 10.283, 6.964], [4.834, 8.659, 7.729], [3.55, 8.438, 5.436], [7.143, 0.439, 9.871], [1.484, 5.181, 7.126], [7.299, 7.582, 7.714], [2.085, 3.289, 11.932], [7.87, 9.555, 9.421], [2.344, 10.145, 14.837], [5.354, 0.035, 6.095], [6.758, 9.832, 13.692], [2.321, 7.546, 6.058], [2.961, 8.499, 17.191], [3.68, 7.464, 14.877], [3.98, 4.968, 24.331], [6.426, 8.462, 24.379], [4.67, 10.663, 16.309], [6.745, 6.71, 22.567], [7.862, 1.462, 22.847], [3.202, 6.43, 18.624], [4.024, 6.707, 22.371], [0.658, 9.929, 19.967], [3.174, 8.433, 20.567], [9.279, 10.21, 22.37], [7.863, 4.961, 22.853], [9.233, 8.463, 24.328], [3.979, 1.463, 24.322], [2.614, 8.459, 22.849], [6.421, 1.458, 24.372], [1.518, 5.245, 19.085], [3.056, 10.352, 18.767], [10.167, 1.81, 19.474], [1.705, 8.497, 18.929], [2.163, 1.618, 17.084], [9.227, 1.464, 24.323], [5.993, 7.152, 19.592], [2.078, 8.313, 13.842], [10.527, 6.71, 23.956], [7.468, 9.216, 16.354], [2.614, 4.962, 22.853], [5.279, 10.208, 23.95], [6.744, 3.212, 22.565], [1.499, 10.211, 22.569], [4.302, 6.584, 20.315], [2.272, 3.268, 18.972], [6.424, 4.957, 24.382], [9.08, 1.61, 15.325], [9.273, 3.216, 22.371], [5.276, 6.709, 23.958], [2.611, 1.462, 22.851], [4.024, 3.218, 22.372], [9.213, 6.603, 20.168], [7.865, 8.46, 22.852], [3.992, 3.146, 20.159], [1.495, 6.71, 22.562], [7.66, 3.249, 18.382], [0.94, 6.946, 17.689], [8.358, 8.478, 20.535], [8.774, 3.231, 19.989], [9.231, 4.968, 24.328], [4.027, 10.208, 22.366], [1.494, 3.211, 22.561], [2.718, 1.415, 20.731], [0.668, 7.014, 20.077], [2.703, 5.02, 20.767], [8.524, 6.83, 18.247], [1.496, 1.239, 19.021], [5.979, 7.217, 17.031], [10.526, 10.21, 23.958], [2.759, 6.606, 16.43], [1.176, 8.458, 24.378], [1.17, 1.462, 24.38], [5.276, 3.211, 23.958], [5.17, 4.733, 20.062], [1.174, 4.958, 24.379], [8.054, 5.015, 20.743], [3.983, 8.461, 24.321], [4.358, 10.349, 20.261], [10.525, 3.211, 23.956], [7.093, 8.406, 18.261], [5.246, 1.61, 20.104], [9.222, 10.396, 20.181], [6.75, 10.209, 22.559], [9.273, 6.712, 22.37], [5.781, 9.775, 19.006], [9.568, 10.014, 15.9], [1.113, 7.007, 15.122], [8.453, 10.176, 18.382], [4.829, 0.905, 13.844], [0.348, 9.248, 13.236], [9.95, 5.814, 16.414], [0.882, 9.976, 17.468], [6.482, 1.244, 17.674], [3.838, 9.185, 12.68], [4.669, 2.991, 17.952], [2.87, 10.337, 16.586], [8.796, 9.852, 11.942], [6.144, 5.125, 17.981], [3.548, 2.661, 15.123], [8.011, 1.454, 20.748], [10.096, 4.719, 19.222], [6.527, 2.156, 15.298], [4.181, 5.091, 16.409], [6.016, 7.895, 14.917], [8.164, 6.546, 14.975], [3.244, 3.4, 16.694]]}, "run_times": ["melt and quench of 2 cells with the learned potential PET-MAD, 64 runs (166 atoms): 2,450 to 6,468 s each on 4 vCPUs (AMD EPYC, Intel Xeon).", "r²SCAN relaxation, 128 runs (166 atoms): 124 to 1,191 s each on 16 vCPUs (AMD EPYC, Intel Xeon).", "HSE06 single point, 4 runs (166 atoms): 526 to 824 s each on 16 vCPUs (AMD EPYC, Intel Xeon)."]}